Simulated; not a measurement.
{"formula": "Sc4BBr5", "space_group": "C2/m", "property": "Bader charges", "method": {"name": "r²SCAN, with Bader's analysis of the density", "program": "our DFT code", "known_error": "In our tests on over 100 crystals, our DFT code's and VASP's mean charges of an element differed by 0.01 e in the median, and by about 0.3 e at most, in perchlorates, where our DFT code's match a calculation with all the electrons."}, "notes": ["Sites are numbered by element in the order of the structure's list, and are given only where an element's atoms differ by 0.05 e or more.", "A Bader charge is not an oxidation state: in a salt it's usually smaller, and in an alloy it also counts how the atoms share the space.", "Our own script averages the atoms' charges, and gives any maximum of the density on a bond between two like atoms of a non-metal or metalloid to those atoms.", "Electrons between the atoms, as in an electride, count as an atom's unless the density has a maximum there."], "values": {"mean_charges_e": {"Sc": 1.59, "B": -2.52, "Br": -0.77}, "charges_of_unlike_sites_e": {"Br1": -0.81, "Br2": -0.78, "Br3": -0.74}, "mean_basin_volumes_Å3": {"Sc": 11.7, "B": 22.9, "Br": 33.2}}, "structure": {"cell": {"a": 17.064, "b": 3.681, "c": 7.695, "beta": 102.93}, "sites": [["Sc", "4i", 0.1379, 0, 0.0715], ["Sc", "4i", 0.5002, 0, 0.2029], ["B", "2a", 0, 0, 0], ["Br", "2c", 0, 0, 0.5], ["Br", "4i", 0.3304, 0, 0.1671], ["Br", "4i", 0.335, 0, 0.6653]], "relaxed_in": "r²SCAN", "starting_structure": "a calculated one from the Open Quantum Materials Database"}, "ground_state": {"method": "r²SCAN", "program": "our DFT code", "energy_above_hull_meV_per_atom": 0, "magnetic_order": "none"}, "run_times": {"this_property": ["Our DFT code, r²SCAN single point with Bader charges (10 atoms, 450 k-points): 12 s on 16 vCPUs (Intel Xeon)."]}}